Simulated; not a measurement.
{"formula": "Sr2CuAgSb2", "space_group": "P-6m2", "property": "spin–orbit splittings at the band edges", "method": {"name": "r²SCAN with spin–orbit coupling", "program": "dft", "known_error": "In our tests on 11 semiconductors with no atom heavier than tellurium, r²SCAN's split-off energies were typically 5% under the measured ones (in Carrier and Wei, arXiv:cond-mat/0403409), while its gaps are usually too narrow, and its spin splittings have had only one test against measurement (Sakano et al., arXiv:1205.3005)."}, "notes": ["The bands, and so the gap, were made self-consistent with spin–orbit coupling, with no atom moved.", "The remaining notes are on the crystal's structure and ground state.", "With spin–orbit coupling a gap in r²SCAN+rVV10 is usually too narrow, so it needn't be nearer the real one than the gap without."], "caution": "The crystal's structure or ground state is in some doubt; see the notes after the results.", "structure": {"cell": {"a": 4.641, "c": 8.671}, "sites": [["Sr", "2g", 0, 0, 0.248], ["Cu", "1c", "1/3", "2/3", 0], ["Ag", "1f", "2/3", "1/3", 0.5], ["Sb", "1d", "1/3", "2/3", 0.5], ["Sb", "1e", "2/3", "1/3", 0]], "relaxed_in": "r²SCAN+rVV10", "starting_structure": "a calculated one from the Open Quantum Materials Database"}, "values": {"r²SCAN_gap_without_the_coupling_eV": 0.15, "r²SCAN_gap_with_the_coupling_eV": 0.0}, "ground_state": {"method": "r²SCAN+rVV10", "program": "dft", "energy_above_hull_meV_per_atom": 21, "magnetic_order": "none"}, "notes_on_the_results": {"notes": ["With the coupling any gap is under 0.05 eV in this functional, so there are no band edges to tell of.", "HSE06 with the coupling keeps a gap, of 0.22 eV.", "The remaining notes are on the crystal's structure and ground state.", "The crystal's relaxation began in space group P3m1 with 6 atoms in the primitive cell, and ended within 0.03 Å of the higher symmetry of space group P-6m2.", "In r²SCAN+rVV10, a gap as narrow as this crystal's is often half the real one, or less."]}, "run_times": {"this_property": ["r²SCAN single point, 2 runs (6 atoms): 8 s (75 k-points) and 14 s (288 k-points) on 4 vCPUs (AMD EPYC).", "r²SCAN single point with band energies, 2 runs (6 atoms, 196 k-points): 16 s (bands at 21 k-points) and 31 s (bands at 112 k-points) on 4 vCPUs (AMD EPYC).", "r²SCAN+SOC single point with band energies (6 atoms, 108 k-points, with a search for the band edges over many further k-points): 17 s on 16 vCPUs (AMD EPYC).", "Together these used 9.1 vCPU-minutes."]}}